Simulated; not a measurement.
{"material": "amorphous Ge₁₂Te₈₈", "nominal_atomic_percent": {"Ge": 12.0, "Te": 88.0}, "how_its_cells_were_made": "A learned potential (a NEP) cooled 6 melts of about 100 atoms (starting temperature 1200 K) at 0.7 K/ps, under 0.3 GPa, and another, PET-MAD, annealed them. VASP, in r²SCAN+rVV10 without spin, then relaxed each glass's atoms and volume at 0 K. The melts were cooled under a load, which was chosen to bring six trial glasses near their measured densities. So fast a quench leaves more disorder than a real glass has, and the composition may really crystallise or unmix.", "cell": "Number 1 of 6. One cell's values scatter about the glass's.", "atoms_in_the_cell": {"Ge": 12, "Te": 88}, "structure": {"method": "A learned potential's quench, last relaxed in r²SCAN+rVV10 by our DFT code.", "cubic_cell_side_angstrom": 15.225, "positions_angstrom": {"Ge": [[8.27, 2.24, 9.25], [1.3, 6.36, 3.87], [1.4, 2.54, 4.56], [4.69, 13.37, 11.79], [7.25, 12.56, 14.78], [12.89, 4.02, 3.31], [10.02, 14.56, 7.26], [0.61, 3.81, 10.21], [13.58, 11.1, 11.72], [5.28, 7.15, 3.73], [5.71, 5.19, 13.12], [7.06, 5.65, 9.76]], "Te": [[3.3, 1.92, 13.15], [0.81, 15.08, 8.66], [7.45, 13.92, 7.49], [4.81, 0.58, 1.91], [6.37, 6.46, 1.42], [7.58, 0.55, 2.3], [10.57, 11.29, 14.93], [11.27, 9.8, 3.37], [6.84, 3.56, 3.68], [9.23, 3.82, 0.27], [14.8, 10.37, 13.93], [1.46, 4.74, 5.92], [2.93, 12.18, 0.84], [13.68, 13.37, 14.84], [11.58, 9.44, 11.39], [10.91, 8.08, 5.75], [13.89, 7.81, 1.44], [0.55, 6.5, 9.53], [11.55, 5.17, 9.28], [13.61, 9.52, 7.88], [9.54, 8.48, 1.71], [6.41, 10.16, 0.13], [5.06, 3.33, 14.82], [5.06, 10.97, 2.34], [1.37, 3.89, 12.76], [2.14, 2.32, 8.69], [3.15, 0.94, 5.64], [13.45, 1.0, 8.38], [4.38, 7.41, 7.43], [2.98, 8.35, 3.68], [14.44, 1.39, 1.82], [10.33, 1.9, 7.66], [14.4, 12.85, 2.82], [7.72, 6.16, 7.24], [15.08, 13.38, 5.69], [11.92, 5.83, 0.89], [12.61, 13.51, 12.22], [10.67, 2.45, 2.85], [13.58, 4.34, 14.42], [7.02, 9.04, 4.33], [0.93, 15.01, 11.92], [9.8, 10.67, 6.19], [5.64, 10.42, 6.32], [2.03, 11.77, 5.99], [7.11, 1.45, 5.52], [15.04, 11.21, 9.51], [9.9, 10.99, 9.04], [6.83, 12.7, 5.11], [5.01, 4.28, 10.69], [6.11, 11.45, 10.78], [9.92, 7.37, 8.59], [9.04, 12.36, 12.88], [11.25, 14.14, 5.01], [14.35, 7.79, 4.15], [4.91, 0.06, 10.02], [5.25, 14.19, 14.21], [8.54, 13.2, 1.74], [3.29, 14.3, 3.61], [0.9, 10.84, 2.28], [2.4, 3.01, 2.2], [1.67, 8.0, 7.34], [3.9, 6.69, 14.35], [12.59, 11.67, 6.03], [3.75, 9.17, 13.12], [3.88, 10.88, 9.22], [8.14, 5.99, 13.73], [10.44, 1.17, 11.88], [13.48, 2.59, 10.62], [11.43, 4.82, 5.48], [11.91, 0.44, 1.26], [14.11, 1.68, 4.66], [8.71, 5.96, 2.98], [4.02, 8.02, 10.54], [8.98, 1.36, 14.24], [11.1, 8.69, 14.06], [6.81, 8.02, 10.86], [11.5, 13.25, 9.09], [3.75, 13.54, 7.95], [0.53, 7.99, 12.88], [2.17, 12.58, 11.91], [7.89, 0.17, 10.79], [8.91, 4.15, 10.94], [0.68, 15.15, 14.72], [6.07, 2.58, 7.85], [13.57, 6.23, 12.37], [5.19, 5.18, 5.51], [0.78, 5.21, 1.59], [13.47, 5.68, 7.3]]}}, "density": {"method": "The volume that VASP's r²SCAN+rVV10 gave after the learned potential's quench.", "known_error": "It was about 4% under the measured density in 32 chalcogenide glasses and films.", "g_per_cm3": 5.69}, "thermal_conductivity": {"method": "Calculated by the harmonic theory of Allen and Feldman, in r²SCAN+rVV10 without spin, by our plane-wave PAW DFT code. That relaxed the cell's atoms again at its volume, to 0.003 eV/Å, and found its force constants by perturbation theory, at 300 eV and Γ. They were interpolated to 4×4×4 wavevectors. The long-ranged forces of the Born charges are left out in this cell, where the filled and empty levels at that k-point, which may be a defect's, lie within 0.5 eV, and the levels there are smeared by 0.05 eV. A mode's diffusivity sums its couplings to the others by the heat flux, and we gave that sum's delta function a Gaussian's standard deviation of 0.25 meV, which is four spacings of the lower half of the modes. The modes have Bose–Einstein statistics, and the structure is frozen at every temperature. Anharmonicity, the long free paths of sound waves, any electrons' heat and a film's interfaces are left out.", "known_error": "It usually reads low, and it failed its check on changes. For about 35 chalcogenide glasses and films at room temperature, it gave a median of about 0.75 of the measured value, and 0.6 to 1.15 for eight in ten. Most bulk selenides read about 0.7, as did Ge₂Sb₂Te₅, the best-measured film, while one laboratory's films and two Te-rich glasses mostly read high. It followed the changes among bulk Ge–Ga–Se glasses, but among like tellurides it did worse than assuming none. Other temperatures are unchecked, and many such glasses soften or crystallise below 600 K.", "at_300_k_w_per_m_k": 0.136, "along_x_y_and_z_at_300_k_w_per_m_k": [0.132, 0.131, 0.144], "by_temperature_w_per_m_k": {"100 K": 0.13, "150 K": 0.133, "200 K": 0.135, "250 K": 0.136, "300 K": 0.136, "400 K": 0.136, "500 K": 0.136, "600 K": 0.137}}, "run_times": ["r²SCAN+rVV10 relaxation, perturbation theory and Allen–Feldman sums in our DFT code (100 atoms): 3,560 s on 16 vCPUs (AMD EPYC)."]}